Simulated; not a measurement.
{"formula": "SrCaZn2F8", "space_group": "I-4", "property": "orbital make-up of the electronic states", "method": {"name": "r²SCAN, with Löwdin's projections of the states", "program": "our DFT code", "known_error": "In our tests on 61 crystals, our DFT code and VASP agreed within 0.05 eV on a centre and 1 point on a share nine times in ten, but another choice of orbitals often changes a share by 10 to 60% of itself, and typically moves a centre by 0.1 eV, or by 0.3 for an early metal's d and 0.7 for a metal's p."}, "notes": ["Our DFT code projects the states on free atoms' orbitals, made orthogonal by Löwdin's method, and our own script averages over energy, so counts and shares are approximate.", "A shell's centre is the mean energy of the middle 80% of its filled states, over all its element's atoms, and its marks are the means around their 10% and 90% points. Its count includes its share of the bonds, so a formally empty shell has one too.", "What a shell has below the lowest energy that is counted, as in the 2s bands of N, O and F, is left out, so its count can be short.", "In our tests against measurement (in arXiv:1505.05245 and arXiv:2007.11150), r²SCAN put the d states of Zn and Cd 1.6 to 3.2 eV too high.", "Energies are from the valence-band top, and states are counted down to −12 eV, or −17 for Zn 3d. A shell may have gaps between its marks, so its centre is a mean and needn't be a level. Weight in a distant band can pull a mark far out, and the centre too.", "The shares of the highest filled and the lowest empty state are means over any states that are degenerate with them. Those within 0.3 eV can differ, since a flatter band nearby can outweigh that state.", "The empty d shells of Sr and Ca are projected on for the shares, and not for the counts.", "The d shells of Sr and Ca are wide enough to take in part of the neighbours' states, so their weight in the filled states can be too high.", "The remaining notes are on the crystal's structure and ground state.", "The gap of a halide in r²SCAN is typically 25 to 35% too narrow, by our tests."], "caution": "Some of these results are doubtful; see the notes after them.", "values": {"filled_shells": {"Zn 3d": {"electrons_per_atom": 9.9, "centre_eV": -2.5, "lower_mark_eV": -3.8, "upper_mark_eV": -0.4}, "F 2p": {"electrons_per_atom": 5.8, "centre_eV": -1.79, "lower_mark_eV": -3.7, "upper_mark_eV": -0.5}}, "shares_within_0.3_eV_of_the_valence_band_top_percent": {"F 2p": 64, "Zn 3d": 35, "the rest": 1}, "shares_within_0.3_eV_of_the_conduction_band_bottom_percent": {"F 2p": 7, "the rest": 93}, "shares_of_the_highest_filled_state_percent": {"F 2p": 67, "Zn 3d": 32, "the rest": 1}, "shares_of_the_lowest_empty_state_percent": {"F 2p": 5, "the rest": 95}}, "structure": {"cell": {"a": 5.352, "c": 11.311}, "sites": [["Sr", "2a", 0, 0, 0], ["Ca", "2c", 0, 0.5, 0.25], ["Zn", "2b", 0, 0, 0.5], ["Zn", "2d", 0, 0.5, 0.75], ["F", "8g", 0.1619, 0.258, 0.4096], ["F", "8g", 0.1804, 0.756, 0.8332]], "relaxed_in": "r²SCAN", "starting_structure": "a calculated one from the Alexandria database"}, "ground_state": {"method": "r²SCAN", "program": "our DFT code", "energy_above_hull_meV_per_atom": 20, "magnetic_order": "none"}, "notes_on_the_results": {"notes": ["The rest of the states lies in shells that aren't named, such as most elements' outer s, or in no orbital, as between the atoms. At the conduction-band bottom it is so large that the named shells are a poor description. Most metals' empty p shells aren't projected on, so their neighbours' counts and shares take in part of that weight."]}, "run_times": {"this_property": ["Our DFT code, r²SCAN single point with density of states, 2 runs (12 atoms, 5×5×5 k-mesh, 12×12×12 k-mesh for the density of states): 22 to 29 s each on 16 vCPUs (AMD EPYC).", "Of these, the runs added for the analysis of the shells (methods run: r²SCAN) used 5.9 vCPU-minutes.", "Of these, the runs added for the analysis of the band edges (methods run: r²SCAN) used 7.7 vCPU-minutes.", "A calculation may also rest on runs that weren't added for it."]}}